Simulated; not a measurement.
{"formula": "ZnSnN2", "space_group": "I-42d", "property": "point defect", "of": {"defect": "Li on Zn's site"}, "method": {"name": "r²SCAN supercell at one k-point, searched from several starting structures in PBEsol, corrected for its size, and set against HSE06's band edges", "program": "VASP 6.6.1, with our DFT code for the band edges and the permittivity, and pydefect 0.10.1 for the correction", "known_error": "Twenty-four acceptors' levels were 0.26 eV from measured ones on average, and mostly too deep; formation energies were 0.5 eV off for Schottky and Frenkel pairs, nearly all in halides, and a like calculation of neutral oxygen vacancies was 0.8 eV off."}, "notes": ["Only the nearest neighbours are listed, so longer bonds may be left out."], "caution": "Some of these results are doubtful; see the notes after them.", "structure": {"cell": {"a": 4.745, "c": 9.575}, "sites": [["Zn", "4a", 0, 0, 0], ["Sn", "4b", 0, 0, 0.5], ["N", "8d", 0.2468, 0.25, 0.125]], "relaxed_in": "r²SCAN", "starting_structure": "a calculated one from the Open Quantum Materials Database"}, "values": {"host_band_gap_eV": 1.17, "stable_charges": [0, -1], "transition_levels": [{"charges": "0/-1", "above_valence_band_eV": 0.05, "below_conduction_band_eV": 1.12, "kind": "shallow acceptor"}], "formation_energy_with_fermi_level_at_valence_band_top_eV": {"0": 2.52, "-1": 2.57}, "formation_energy_with_fermi_level_in_mid_gap_eV": 1.98, "growth_for_these_energies": {"chemical_potentials_from_elements_at_0_K_eV": {"Li": -1.0, "Zn": 0.0}, "in_equilibrium_with": ["elemental Sn", "elemental Zn", "solid LiZnN from the Materials Project"]}}, "ground_state": {"method": "r²SCAN", "program": "our DFT code", "energy_above_hull_meV_per_atom": 8, "magnetic_order": "none"}, "notes_on_the_results": {"notes": ["Charges from +1 to −1 were calculated, in a supercell of 64 atoms whose images lie 9.5 Å apart. There, at one mean-value k-point, away from Γ, VASP relaxed ten defect structures with PBEsol, and then, with r²SCAN, the best at each charge that the defect held. A relaxation stops, often at its first step in the second functional, once it is predicted to gain under 4 meV more in the first or 8 meV in the second, and that gain is counted. One that runs out of steps may have up to 50 meV left. The size correction (after Kumagai and Oba) uses a static permittivity of 12.5 to 12.8 by axis, from our DFT code's perturbation theory with r²SCAN. That functional gives this crystal a direct gap of only 0.39 eV, so the permittivity is a rough one, from a coarse k-mesh that avoids the points of high symmetry.", "Aligned by the mean electrostatic potential, HSE06's valence-band top lies 0.58 eV below r²SCAN's, and its conduction-band bottom 0.19 eV above r²SCAN's, whose gap is 0.41 eV with the supercell's settings. These values leave out spin–orbit coupling, which hardly changes the ground state's gap. Unless it is said below, a deep level stays put while those edges move, so its depth changes by that edge's shift.", "The level (0/−1) is shallow: no deeper state of its hole was found by a search that began in PBEsol, and a hydrogen-like model with a calculated band mass of 0.63 free-electron masses binds it by roughly 0.054 eV.", "At a charge of −1, it has 4 N at 2.06 to 2.09 Å, where Zn had 4 N at 2.05 Å.", "By these energies the crystal can't form from N₂ at 1000 K and 1 bar (−1.03 eV for N), so the growth that needs the least of that gas is taken, whether or not it is the best.", "With the Fermi level at the valence-band top, the formation energy is 3.37 eV at a charge of +1. By these runs that charge is never stable, and in a larger cell the defect may not keep it.", "The remaining notes are on the crystal's structure and ground state.", "The crystal lies 8 meV per atom above another structure of this formula, one from the Materials Project in space group Pna2_1.", "In r²SCAN, a gap as narrow as this crystal's is often half the real one, or less."]}, "run_times": {"this_property": ["Our DFT code, r²SCAN single point (8 atoms, 75 k-points): 5 s on 4 vCPUs (AMD EPYC).", "Our DFT code, HSE06 single point (8 atoms, 147 k-points): 7.5 min on 16 vCPUs (AMD EPYC).", "Our DFT code, r²SCAN single point with band energies (8 atoms, 6×6×6 k-mesh, bands at 4 k-points): 9 s on 4 vCPUs (AMD EPYC).", "Our DFT code, r²SCAN DFPT permittivity and Born charges with their ground state (8 atoms, 75 k-points): 3.1 min on 4 vCPUs (AMD EPYC).", "Our DFT code, r²SCAN DFPT Γ-point phonons with their ground state (8 atoms, 75 k-points): 10 min on 4 vCPUs (AMD EPYC).", "pydefect, finite-size charge corrections, 10 runs: 2 to 3 s each on 4 vCPUs, summing to 24 s.", "Its runs, timed or not, include those on the perfect crystal, and any on an element, but not those behind its hull of competing phases."]}}